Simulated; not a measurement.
{"formula": "Mn3FeN3", "space_group": "P6_3/mmc", "property": "plasma frequency and Fermi velocity", "method": {"name": "r²SCAN", "program": "The DFT code and BoltzTraP2 26.3.1", "known_error": "In our tests on 28 metals, its plasma frequencies missed the measured ones by 13% in the median and were mostly too high, most of all in the magnets Fe and FeSn, at 1.7 and 2.6 times the measured."}, "notes": ["BoltzTraP2 interpolated the bands from 1571 irreducible k-points. The sums over the Fermi surface are at 300 K, without spin–orbit coupling. The plasma frequency is Drude's, unscreened. All electrons are taken to have one mean free path λ, which isn't calculated. Correlations that make electrons heavier are left out.", "These are the figures of the magnetic order that is given, and can change much with that order.", "The remaining notes are on the crystal's structure and ground state.", "r²SCAN can give a metal moments that are too large, or that the real one lacks, and can choose the wrong order.", "r²SCAN's large moments on Mn made several metals' volumes over 5% too large in our tests.", "r²SCAN puts the magnetic metals Cr, Fe and Co too low in energy beside many of their compounds, so this crystal's energy above the hull may be too high."], "caution": "The crystal's structure or ground state is in some doubt; see the notes after the results.", "values": {"plasma_frequency_eV": 1.55, "rms_fermi_velocity_1e5_m_per_s": 1.83, "resistivity_times_mean_free_path_1e-16_ohm_m2": 40.5, "lowest_plasma_frequency_eV": 1.46, "highest_plasma_frequency_eV": 1.71, "resistivity_times_mean_free_path_along_best_axis_1e-16_ohm_m2": 39.9, "resistivity_times_mean_free_path_along_worst_axis_1e-16_ohm_m2": 40.7}, "structure": {"cell": {"a": 6.91, "c": 3.933}, "sites": [["Mn", "6h", 0.8335, 0.667, 0.25], ["Fe", "2c", "1/3", "2/3", 0.25], ["N", "6h", 0.1751, 0.3502, 0.25]], "relaxed_in": "r²SCAN", "starting_structure": "a calculated one from the Materials Project"}, "ground_state": {"method": "r²SCAN", "program": "dft", "energy_above_hull_meV_per_atom": 90, "magnetic_order": "antiferromagnetic"}, "notes_on_the_results": {"notes": ["The plasma frequency is 1.46 eV in the ab plane and 1.71 along c, with a root mean square of 1.55. On their own k-mesh, these sums have 0.32 states per eV and atom at the Fermi level.", "The resistivity times λ is 40.7 × 10⁻¹⁶ Ω m² in the ab plane and 39.9 along c, with a harmonic mean of 40.5.", "The remaining notes are on the crystal's structure and ground state.", "In its magnetic order, a distortion shifts atoms by up to 0.08 Å, which is averaged out in the structure that is given."]}, "run_times": {"this_property": ["r²SCAN single point with band energies, 13 runs (28 atoms, 7×7×7 k-mesh, spin-polarised): from 28 s (bands at 102 k-points) to 2.6 min (bands at 320 k-points) on 16 vCPUs, summing to 19 min.", "BoltzTraP2, band interpolation and Boltzmann transport, 5 runs (28 atoms, 14 bands): from 4 s (38 irreducible k-points) to 24 s (1,571 irreducible k-points) on 4 vCPUs (AMD EPYC), summing to 43 s.", "Together these used 5.1 vCPU-hours."]}}